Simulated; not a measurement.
{"formula": "Zr2CoRhBi2", "space_group": "Pm", "property": "elastic stiffness", "method": {"name": "r²SCAN, from the stresses under strains of about 1% with the atoms relaxed, at 0 K", "program": "dft", "known_error": "In our tests of r²SCAN on semiconductors and insulators without moments, the bulk modulus was typically 6% from the measured one (167 crystals), and the shear modulus 4%, mostly too high (57)."}, "notes": ["The constants are the independent ones, in Voigt's notation, with x along a and y in the plane of a and b.", "The first three moduli are a polycrystal's, as Hill's means of Reuss's and Voigt's bounds, and they give the sound speeds and the Debye temperature. The hydrostatic bulk modulus is a single crystal's, in the limit of zero pressure. The minimum conductivity is Cahill's estimate of what vibrations alone would carry in the same solid fully disordered, at high temperature, and isn't the crystal's.", "An elastically stable crystal can still have unstable vibrations.", "The values leave out spin–orbit coupling.", "The remaining notes are on the crystal's structure and ground state.", "r²SCAN puts the magnetic metals Cr, Fe and Co too low in energy beside many of their compounds, so one that has been made can seem unstable, most of all where that element is among its competing phases."], "caution": "The crystal's structure or ground state is in some doubt; see the notes after the results.", "values": {"bulk_modulus_GPa": 132, "shear_modulus_GPa": 61.8, "young_modulus_GPa": 160, "poisson_ratio": 0.3, "elastically_stable": true, "elastic_constants_GPa": {"C11": 210, "C12": 89.9, "C13": 95.1, "C22": 209, "C23": 94.8, "C33": 206, "C44": 68.7, "C55": 68.4, "C66": 60.3, "C15": 8.8, "C25": -7.9, "C35": 0.2, "C46": -9.3}, "density_g_per_cm3": 10.1, "hydrostatic_bulk_modulus_GPa": 132, "bulk_modulus_bounds_GPa": [132, 132], "shear_modulus_bounds_GPa": [61.2, 62.5], "universal_anisotropy_index": 0.11, "bulk_over_shear_modulus": 2.13, "young_moduli_along_x_y_z_GPa": [152, 151, 145], "linear_compressibilities_along_x_y_z_per_TPa": [2.52, 2.55, 2.52], "longitudinal_sound_speed_km_per_s": 4.6, "transverse_sound_speed_km_per_s": 2.47, "mean_sound_speed_km_per_s": 2.76, "debye_temperature_K": 299, "minimum_lattice_thermal_conductivity_W_per_m_K": 0.7}, "structure": {"cell": {"a": 7.722, "b": 4.451, "c": 14.776, "beta": 99.9}, "sites": [["Zr", "1a", 0, 0, 0], ["Zr", "1a", 0.2447, 0, 0.7513], ["Zr", "1a", 0.4937, 0, 0.502], ["Zr", "1a", 0.7468, 0, 0.2444], ["Zr", "1b", 0.0025, 0.5, 0.5029], ["Zr", "1b", 0.2459, 0.5, 0.2448], ["Zr", "1b", 0.4996, 0.5, 0.0021], ["Zr", "1b", 0.7549, 0.5, 0.7538], ["Co", "1a", 0.1859, 0, 0.5647], ["Co", "1a", 0.6864, 0, 0.0623], ["Co", "1a", 0.9391, 0, 0.8149], ["Co", "1b", 0.1863, 0.5, 0.0615], ["Rh", "1a", 0.4328, 0, 0.3093], ["Rh", "1b", 0.4362, 0.5, 0.8144], ["Rh", "1b", 0.6861, 0.5, 0.5653], ["Rh", "1b", 0.9358, 0.5, 0.3094], ["Bi", "1a", 0.1234, 0, 0.3794], ["Bi", "1a", 0.3713, 0, 0.1192], ["Bi", "1a", 0.6326, 0, 0.8786], ["Bi", "1a", 0.8813, 0, 0.6295], ["Bi", "1b", 0.119, 0.5, 0.8779], ["Bi", "1b", 0.3662, 0.5, 0.625], ["Bi", "1b", 0.6236, 0.5, 0.3753], ["Bi", "1b", 0.8724, 0.5, 0.119]], "relaxed_in": "r²SCAN", "starting_structure": "a calculated one from the Open Quantum Materials Database"}, "ground_state": {"method": "r²SCAN", "program": "dft", "energy_above_hull_meV_per_atom": 10, "magnetic_order": "none"}, "notes_on_the_results": {"notes": ["The remaining notes are on the crystal's structure and ground state.", "Spin–orbit coupling narrows the gap in r²SCAN little, if at all. In our tests on such compounds of Pb, Bi or Po, that gap was typically 20 to 30% narrower than HSE06's, which may itself be too wide."]}, "run_times": {"this_property": ["r²SCAN relaxation in a fixed cell for the elastic constants, 8 runs (24 atoms, 120 k-points, 4 steps): 1.8 to 3.2 min each on 16 vCPUs, summing to 18 min."]}}